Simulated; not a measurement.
{"formula": "Nd2Mn3Sb4S12", "space_group": "P-1", "property": "relaxed structure and formation energy", "method": {"name": "r²SCAN", "program": "our DFT code", "known_error": "On compounds of trivalent lanthanides with 4f in the core in our tests, it missed measured volumes by 1.5% and five formation enthalpies by 0.1 eV per atom on average. Its competing phases and elements may have used any of our builds. Put on one zero, their energies agreed within 0.13 meV per atom in nine of ten, but about one magnetic run in fifty ended in another state."}, "notes": ["A learned potential took the relaxation's first steps, and DFT finished it. No distortion of lower symmetry was looked for, except any that an order of spins or orbitals brings, so the crystal may be unstable against one.", "The values with spin–orbit coupling rest on a further run, with no atom moved and the spins started along c. All the others leave it out.", "The hull is built from a list of measured and predicted phases of these elements, in the same method. Most of those were relaxed by a learned potential and then loosely by DFT, which in a few left the potential's cell as it was.", "A label such as Mn1 counts that element's sites, in the structure's order.", "Nd is calculated as trivalent, with its 4f electrons held in the core, so their moment and levels are left out. Its PAW file is pslibrary's, regenerated with an added f projector that was set by agreement with VASP.", "Holding 4f in the core leaves false steps in formation energy from one lanthanide to the next. The energy above the hull mostly cancels these steps. A frozen 4f shell overstates the lanthanides' contraction. In our r²SCAN tests against measured cells, insulators' volumes were typically 2% too large with Pr or Nd and 1 to 2% too small with Dy to Tm, against 0.5% too large with Y, La or Lu.", "Its gap is called direct or indirect in the zone of the magnetic cell, which is twice as large as the crystal's primitive cell and folds its bands.", "Its values with spin–orbit coupling are our DFT code's without it, plus the changes that VASP finds in r²SCAN, since our DFT code can't add it with our PAW files that hold 4f electrons in the core.", "r²SCAN can choose the wrong magnetic order, or give one to a crystal that really has none."], "caution": "Some of these results are doubtful; see the notes after them.", "values": {"formation_energy_eV_per_atom": -1.027, "energy_above_hull_meV_per_atom": 10, "band_gap_eV": 1.21, "gap_is_direct": false, "least_direct_gap_eV": 1.43, "density_g_per_cm3": 4.68, "volume_Å3_per_atom": 22.4, "magnetic_order_without_4f_moments": "antiferromagnetic", "kind_of_order_is_decided_in_this_method": true, "net_moment_without_4f_moments_μB_per_formula_unit": 0.0, "formation_energy_with_spin_orbit_eV_per_atom": -1.021, "band_gap_with_spin_orbit_eV": 1.19, "dimensions_of_bonding": 3, "is_polar": false, "nearest_neighbours_Å": {"Mn–S": 2.44, "Sb–S": 2.48, "Nd–S": 2.9}, "neighbours": {"Nd": "8 S at 2.90 to 3.00 Å", "Mn1": "6 S (2 at 2.44, 2 at 2.67 and 2 at 2.71 Å) [MnS₆ octahedron, uneven bonds, angles 85 to 95°]", "Mn2": "6 S (5 at 2.46 to 2.70 and 1 at 3.09 Å) [MnS₆ octahedron, uneven bonds, angles 82 to 101°]", "Sb1": "6 S at 2.51 to 3.20 Å [1 more S at 3.66 Å]", "Sb2": "5 S at 2.48 to 3.10 Å [1 more S at 3.59 Å]", "S1": "3 Sb (1 at 2.51, 1 at 2.72 and 1 at 3.20 Å) and 1 Nd at 2.95 Å", "S2": "2 Mn at 2.44 and 2.50 Å and 2 Sb at 2.64 and 2.70 Å", "S3": "3 Mn (1 at 2.46, 1 at 2.49 and 1 at 2.58 Å) and 2 Sb at 2.79 and 3.10 Å", "S4": "2 Sb at 2.81 and 2.89 Å and 3 Nd (1 at 2.90, 1 at 2.92 and 1 at 2.98 Å)", "S5": "1 Sb at 2.51 Å, 2 Mn at 2.67 and 2.71 Å and 2 Nd at 2.99 and 3.00 Å", "S6": "1 Sb at 2.48 Å, 2 Mn at 2.70 and 3.09 Å and 2 Nd at 2.96 and 3.00 Å"}, "shortest_distances_of_other_pairs_Å": {"Mn–Mn": 3.29, "Sb–Sb": 3.69, "Mn–Sb": 3.77, "Nd–Nd": 3.91, "Nd–Mn": 3.98}, "lowest_mixture_of_other_formulas": [{"formula": "NdSb3S6", "space_group": "P2_1/m", "share_of_atoms": 0.635, "formation_energy_eV_per_atom": -0.831, "structure_is_from": "OQMD"}, {"formula": "MnS", "space_group": "F-43m", "share_of_atoms": 0.286, "formation_energy_eV_per_atom": -1.12, "structure_is_from": "the Materials Project"}, {"formula": "Nd2S3", "space_group": "Pnma", "share_of_atoms": 0.079, "formation_energy_eV_per_atom": -2.39, "structure_is_from": "the Materials Project"}], "energy_above_that_mixture_meV_per_atom": 10}, "measured": ["The calculation began from the structure of COD 4316009 (Zhao et al., Inorganic Chemistry, 2010, doi:10.1021/ic9025206).", "Measured on Nd2Mn3Sb4S12 (C2/m): volume 22.25 Å³/atom (293 K, diffraction)."], "structure": {"cell": {"a": 3.906, "b": 10.227, "c": 12.167, "alpha": 93.58, "beta": 98.3, "gamma": 100.84}, "sites": [["Nd", "2i", 0.1168, 0.3446, 0.8614], ["Mn", "1a", 0, 0, 0], ["Mn", "2i", 0.2267, 0.9947, 0.3827], ["Sb", "2i", 0.273, 0.7365, 0.82], ["Sb", "2i", 0.4855, 0.6652, 0.4488], ["S", "2i", 0.0912, 0.4717, 0.6505], ["S", "2i", 0.1369, 0.0849, 0.1966], ["S", "2i", 0.1856, 0.8626, 0.5441], ["S", "2i", 0.265, 0.4405, 0.103], ["S", "2i", 0.4148, 0.821, 0.0231], ["S", "2i", 0.4834, 0.1956, 0.7101]], "relaxed_in": "r²SCAN", "before_relaxation": {"source": "a measured one from the Crystallography Open Database", "space_group": "C2/m", "cell": {"a": 19.933, "b": 3.915, "c": 14.922, "beta": 126.63}, "sites": [["Nd", "4i", 0.2401, 0, 0.1345], ["Mn", "2a", 0, 0, 0], ["Mn", "4i", 0.1989, 0, 0.3789], ["Sb", "4i", 0.106, 0, 0.5508], ["Sb", "4i", 0.4637, 0, 0.1876], ["S", "4i", 0.0575, 0, 0.1967], ["S", "4i", 0.1694, 0, 0.8943], ["S", "4i", 0.2554, 0, 0.7073], ["S", "4i", 0.3475, 0, 0.5505], ["S", "4i", 0.3972, 0, 0.9766], ["S", "4i", 0.4111, 0, 0.348]]}}, "notes_on_the_results": {"notes": ["The crystal's relaxation began in space group C2/m with 21 atoms in the primitive cell, and didn't keep that symmetry.", "Through its 8 S, Nd shares faces with 2 Nd and 1 Sb, edges with 2 Nd, 2 Mn and 4 Sb, and corners with 4 Mn and 2 Sb. Through its 6 S, Mn1 shares edges with 2 Nd, 2 Mn and 4 Sb, and corners with 4 Nd and 2 Mn (Mn–S–Mn 138°). Through its 6 S, Mn2 shares edges with 1 Nd, 4 Mn and 3 Sb, and corners with 2 Nd, 1 Mn (Mn–S–Mn 138°) and 4 Sb. Through its 6 S, Sb1 shares a face with 1 Nd, edges with 2 Nd, 2 Mn and 2 Sb, and corners with 2 Nd, 2 Mn and 2 Sb (Sb–S–Sb 131 to 132°). Through its 5 S, Sb2 shares edges with 2 Nd, 3 Mn and 2 Sb, and corners with 2 Mn and 2 Sb (Sb–S–Sb 131 to 132°).", "The formation energy is relative to double hcp Nd, antiferromagnetic δ-Mn (lower in r²SCAN than its usual form), rhombohedral Sb and orthorhombic S₈.", "The MnS in the mixture lies 45 meV per atom below its usual form, which is in space group Fm-3m (COD 9008675).", "Another structure of this formula, a measured one (COD 4316009) in space group C2/m, lies 1 meV per atom above the crystal, which counts as a tie, and has nearly the same volume.", "In VASP's r²SCAN, the gap with spin–orbit coupling is 1.19 eV, against 1.22 eV without it.", "Without a U, the gap in r²SCAN of a compound with moments on an open d shell can be several times too narrow."]}, "run_times": {"relaxation_and_ground_state": ["The learned potential PET-OMat, first guess at the structure, which DFT may not use (21 atoms): 14 s on 4 vCPUs (AMD EPYC).", "Our DFT code, r²SCAN single point (21 atoms, 24 k-points, spin-polarised): 16 s on 4 vCPUs (AMD EPYC).", "Our DFT code, r²SCAN single point, 15 runs (spin-polarised): from 9 s (21 atoms, 48 k-points, light settings) to 37 s (42 atoms, 48 k-points) on 16 vCPUs (AMD EPYC), summing to 6.2 min.", "Our DFT code, r²SCAN relaxation, 2 runs (spin-polarised): 29 s (21 atoms, 48 k-points, 7 steps) and 66 s (42 atoms, 12 k-points, 12 steps) on 16 vCPUs (AMD EPYC).", "Our DFT code, r²SCAN single point with band energies, 3 runs (42 atoms, 48 k-points, spin-polarised): from 71 s (bands at 30 k-points) to 2.3 min (bands at 81 k-points) on 16 vCPUs (AMD EPYC), summing to 5.1 min."]}}